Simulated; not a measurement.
{"formula": "CsBe2AcF8", "space_group": "R-3", "property": "Bader charges", "method": {"name": "r²SCAN, with Bader's analysis of the density", "program": "our DFT code", "known_error": "In our tests on over 100 crystals, our DFT code's and VASP's mean charges of an element differed by 0.01 e in the median, and by about 0.3 e at most, in perchlorates, where our DFT code's match a calculation with all the electrons."}, "notes": ["A Bader charge is not an oxidation state: in a salt it's usually smaller, and in an alloy it also counts how the atoms share the space.", "Our own script averages the atoms' charges, and gives any maximum of the density on a bond between two like atoms of a non-metal or metalloid to those atoms.", "The values leave out spin–orbit coupling.", "The remaining notes are on the crystal's structure and ground state.", "The gap of a halide in r²SCAN is typically 25 to 35% too narrow, by our tests."], "values": {"mean_charges_e": {"Cs": 0.94, "Be": 1.78, "Ac": 2.53, "F": -0.88}, "mean_basin_volumes_Å3": {"Cs": 35.8, "Be": 1.3, "Ac": 22.6, "F": 16.7}}, "structure": {"cell": {"a": 5.167, "c": 26.014}, "sites": [["Cs", "3a", 0, 0, 0], ["Be", "6c", 0, 0, 0.2454], ["Ac", "3b", 0, 0, 0.5], ["F", "6c", 0, 0, 0.3023], ["F", "18f", 0.0309, 0.2942, 0.7786]], "relaxed_in": "r²SCAN", "starting_structure": "a calculated one from the Alexandria database"}, "ground_state": {"method": "r²SCAN", "program": "our DFT code", "energy_above_hull_meV_per_atom": 74, "magnetic_order": "none"}, "notes_on_the_results": {"notes": ["The basins leave out 3% of the cell, where the density is under 0.001 electrons per bohr³."]}, "run_times": {"this_property": ["Our DFT code, r²SCAN single point with Bader charges (12 atoms, 196 k-points): 29 s on 4 vCPUs (Intel Xeon)."]}}